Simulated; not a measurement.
{"formula": "K2Mn2(P2O7)F2", "space_group": "Pbcn", "property": "altermagnetism and spin splitting", "method": {"name": "r²SCAN+U (U = 1.7 eV on Mn)", "program": "dft", "known_error": "Its classing of a given order agreed with a second analysis for all 137 antiferromagnets in our tests, and r²SCAN overstated the largest splitting by 40% in the one metal that we set against photoemission (Yang et al., arXiv:2405.12575)."}, "notes": ["These values belong to the calculated collinear order, which may well not be the real one, and another order would have others.", "The remaining notes are on the crystal's structure and ground state.", "In our tests on oxides of divalent Mn or Ni, the gap in r²SCAN with a U was mostly too narrow, by up to 1.8 eV.", "r²SCAN+U can choose the wrong magnetic order, or give one to a crystal that really has none."], "caution": "Some of these results are doubtful; see the notes after them.", "structure": {"cell": {"a": 6.903, "b": 11.308, "c": 10.636}, "sites": [["K", "8d", -0.0022, 0.3257, 0.0632], ["Mn", "4a", 0, 0, 0], ["Mn", "4c", 0, 0.8339, 0.25], ["P", "8d", 0.2156, 0.4219, 0.7499], ["O", "4c", 0, 0.5184, 0.25], ["O", "8d", 0.1738, 0.014, 0.8272], ["O", "8d", 0.1996, 0.3024, 0.8144], ["O", "8d", 0.2224, 0.0871, 0.1137], ["F", "8d", 0.1221, 0.1551, 0.5721]], "relaxed_in": "r²SCAN+U (U = 1.7 eV on Mn)", "starting_structure": "a measured one from the Crystallography Open Database"}, "values": {"is_altermagnet": true, "largest_spin_moment_within_a_sphere_μB": 4.23, "wave_type": "d", "mean_splitting_in_the_top_1_eV_of_filled_states_eV": 0.008, "mean_splitting_in_the_bottom_1_eV_of_empty_states_eV": 0.005, "largest_splitting_in_those_filled_states_eV": 0.051, "is_clearly_below_other_sorts_of_order": false, "best_other_order_less_best_altermagnet_meV_per_magnetic_atom": 0.1}, "ground_state": {"method": "r²SCAN+U", "program": "dft", "energy_above_hull_meV_per_atom": 0, "magnetic_order": "antiferromagnetic", "kind_of_order_is_decided_in_this_method": false}, "notes_on_the_results": {"notes": ["In the calculated order, spins are parallel out to 5.32 Å, and opposed in all of the Mn1–Mn2 pairs at 5.77 Å and in none of the Mn2–Mn2 pairs at 6.51 Å. An element's sites are numbered as they come in the structure. The real crystal's pattern can be another.", "It is an altermagnet, of d-wave type. No translation or inversion takes one spin's atoms to the other's, but a twofold screw rotation does. So the two spins' bands are split, with a sign that changes across two surfaces through Γ. Of the orders that were searched, the best that isn't an altermagnet lies within 0.5 meV per Mn of it, which is too close to rank. An order that alternates from cell to cell is no altermagnet. For each of the 7 distinct ways to double the cell, the one that is most like this order was also run, with no atom moved from this order's own relaxed structure. The lowest of those, which alternates across the (001) planes, lies within 0.5 meV per Mn of it, which is too close to rank. The energy that is given for the best other order counts the lowest of the doubled cells too.", "The splittings leave out spin–orbit coupling, and are between each band and the same band of the other spin at its k-point. A mean splitting is over a mesh of 251 k-points that is skewed to keep off the planes where symmetry allows no splitting. The largest splitting found in the top 1 eV of the filled states is 0.051 eV, between −0.59 and −0.54 eV from the valence top, at a point near k = (0.36, 0.44, 0.19). Bands are paired in order of energy, which understates a splitting where they cross. Here k is in the reciprocal axes of the conventional cell.", "The remaining notes are on the crystal's structure and ground state.", "The magnetic order is undecided, since the lowest states are too close to rank with confidence."]}, "run_times": {"this_property": ["r²SCAN+U single point with band energies (60 atoms, 54 k-points, bands at 125 k-points, spin-polarised): 6.8 min on 16 vCPUs (Intel Xeon).", "r²SCAN+U single point, 8 runs (spin-polarised): from 43 s (60 atoms, 32 k-points) to 7.1 min (120 atoms, 16 k-points) on 16 vCPUs, summing to 31 min.", "Together these used 9.9 vCPU-hours."]}}